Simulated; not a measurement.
{"formula": "C8H8Cl2N2", "space_group": "P2_1/c", "property": "refractive index and optical absorption", "method": {"name": "r²SCAN+rVV10 by independent particles, moved to HSE06's gap, without excitons, local fields, phonons or spin–orbit coupling", "program": "dft", "known_error": "In our tests on three crystals of molecules or rare-gas atoms the refractive index was 6 to 9% too high, partly because their relaxed cells are denser than the measured ones."}, "notes": ["Local fields, which are strong in a molecule or a molecular ion, would lower the index most along its bonds, and can halve the birefringence.", "The onsets rest on HSE06's gap, which is too narrow in such crystals, and leave out excitons, which lower a real edge and so take back much of that error, or reverse it. In our two tests, that gap lay 0.3 and 0.4 eV above the measured edge of absorption.", "The remaining notes are on the crystal's structure and ground state.", "In a crystal of molecules, the gap in r²SCAN+rVV10 was typically 35 to 45% narrower than by G₀W₀ in our tests."], "structure": {"cell": {"a": 6.918, "b": 9.36, "c": 13.922, "beta": 103.92}, "sites": [["C", "4e", 0.1676, 0.1728, 0.1353], ["C", "4e", 0.2061, 0.1912, 0.5901], ["C", "4e", 0.241, 0.0296, 0.4804], ["C", "4e", 0.2461, 0.5457, 0.8951], ["C", "4e", 0.2717, 0.5376, 0.0732], ["C", "4e", 0.2855, 0.6906, 0.9065], ["C", "4e", 0.3134, 0.683, 0.0845], ["C", "4e", 0.3205, 0.7423, 0.4994], ["H", "4e", 0.0519, 0.1107, 0.0864], ["H", "4e", 0.1271, 0.1933, 0.2049], ["H", "4e", 0.1817, 0.2525, 0.4418], ["H", "4e", 0.218, 0.495, 0.8232], ["H", "4e", 0.2414, 0.0579, 0.7124], ["H", "4e", 0.2883, 0.755, 0.8423], ["H", "4e", 0.338, 0.7355, 0.1557], ["H", "4e", 0.3525, 0.6289, 0.504], ["N", "4e", 0.2018, 0.1713, 0.495], ["N", "4e", 0.2494, 0.0679, 0.6391], ["Cl", "4e", 0.1571, 0.0903, 0.8426], ["Cl", "4e", 0.3893, 0.0634, 0.1613]], "relaxed_in": "r²SCAN+rVV10", "starting_structure": "a measured one from the Crystallography Open Database"}, "values": {"refractive_index_at_long_wavelengths": 1.79, "electronic_permittivity": 3.21, "refractive_index_at_589_nm": 1.84, "refractive_index_at_589_nm_by_polarisation": {"perpendicular to the bc plane": 1.62, "along c": 1.89, "along b": 2.0}, "birefringence_at_long_wavelengths": 0.332, "birefringence_at_589_nm": 0.385, "abbe_number": 20, "onset_of_direct_absorption_at_1_per_μm_eV": 4.31, "onset_above_band_gap_eV": 0.03, "onset_of_direct_absorption_at_10_per_μm_eV": 4.42, "direct_absorption_at_589_nm_per_μm": 0, "efficiency_of_an_ideal_solar_cell_0.5_μm_thick_by_direct_absorption_percent": 0.0}, "ground_state": {"method": "r²SCAN+rVV10", "program": "dft", "energy_above_hull_meV_per_atom": 248, "magnetic_order": "none"}, "notes_on_the_results": {"notes": ["Every transition is moved up by 0.77 eV, which makes the least direct gap 4.31 eV, as in HSE06. The band gap in HSE06 is 4.28 eV, and without phonons nothing is absorbed between the two.", "The transition across r²SCAN+rVV10's least direct gap, at Γ, is forbidden or nearly so: its Kane energy 2|p|²/m is under 0.01 eV. The first transition at that point whose mean Kane energy is 1 eV or more lies 0.23 eV higher.", "The polarisations' onsets lie close together: their spread, from where one reaches 1 per μm to where all do, is 0.01 eV.", "Up to 11 eV, the mean ε₂, smoothed by 0.1 eV, has peaks of 5.6 at 4.8 eV, 4.2 at 6.3 eV, 0.97 at 7.7 eV and 2.0 at 9.1 eV.", "The remaining notes are on the crystal's structure and ground state.", "Its volume ends 6% smaller than in the measured structure from which it began. The calculation leaves out thermal and zero-point expansion."]}, "run_times": {"this_property": ["HSE06 single point with band energies (80 atoms, 6 k-points, bands at 8 k-points): 45 s on 32 vCPUs (Intel Xeon).", "r²SCAN+rVV10 single point with independent-particle optics (80 atoms, 24 k-points, 12-point k-mesh for the optics, 332 bands, k·p interpolation between the k-points): 37 s on 16 vCPUs (AMD EPYC).", "r²SCAN+rVV10 single point with independent-particle optics (80 atoms, 24 k-points, 1 k-point for the optics, 124 empty bands): 38 s on 16 vCPUs (AMD EPYC).", "Together these used 44 vCPU-minutes."]}}